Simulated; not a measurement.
{"formula": "C4H12CuN2O6", "space_group": "C2/c", "property": "refractive index and optical absorption", "method": {"name": "r²SCAN+rVV10 by independent particles, moved to HSE06's gap, without excitons, local fields, phonons or spin–orbit coupling", "program": "dft", "known_error": "We have no test on magnets, and in our tests on 54 other crystals with direct gaps over 1.2 eV, it missed the refractive index measured below the gap by 3% on average."}, "notes": ["The onsets share the error of HSE06's gap. In our tests on nine magnetic oxides of copper, HSE06's gap was always wider than the measured one, by 1.4 eV on average.", "The remaining notes are on the crystal's structure and ground state.", "r²SCAN binds monovalent Cu in oxides too weakly against divalent Cu and the metal, by about 0.1 eV for each Cu atom in our test against measurement. So it makes Cu₂O unstable against CuO and Cu, though the real one is stable.", "Without a U, the gap in r²SCAN+rVV10 of a compound with moments on an open d shell can be several times too narrow.", "r²SCAN+rVV10 can choose the wrong magnetic order, or give one to a crystal that really has none."], "caution": "Some of these results are doubtful; see the notes after them.", "values": {"refractive_index_at_long_wavelengths": 1.6, "electronic_permittivity": 2.56, "refractive_index_at_589_nm": 1.62, "refractive_index_at_589_nm_by_polarisation": {"at 50° from c": 1.54, "along b": 1.64, "at 28° from a": 1.66}, "birefringence_at_long_wavelengths": 0.112, "birefringence_at_589_nm": 0.117, "abbe_number": 55, "onset_of_direct_absorption_at_1_per_μm_eV": 4.25, "onset_above_band_gap_eV": 0.03, "onset_of_direct_absorption_at_10_per_μm_eV": 5.96, "direct_absorption_at_589_nm_per_μm": 0, "efficiency_of_an_ideal_solar_cell_0.5_μm_thick_by_direct_absorption_percent": 0.0}, "structure": {"cell": {"a": 13.846, "b": 5.43, "c": 11.295, "beta": 111.67}, "sites": [["N", "8f", 0.1243, 0.0823, 0.8854], ["H", "8f", 0.0409, 0.2875, 0.1381], ["H", "8f", 0.0581, 0.1404, 0.8967], ["H", "8f", 0.1157, 0.114, 0.7931], ["H", "8f", 0.1503, 0.0152, 0.1363], ["H", "8f", 0.1335, 0.1018, 0.4044], ["H", "8f", 0.1409, 0.4249, 0.2688], ["Cu", "4c", 0.25, 0.25, 0], ["C", "8f", 0.1212, 0.3549, 0.1719], ["C", "8f", 0.1227, 0.4274, 0.5882], ["O", "8f", 0.0774, 0.2346, 0.6029], ["O", "8f", 0.1657, 0.4458, 0.5077], ["O", "8f", 0.191, 0.1663, 0.1702]], "relaxed_in": "r²SCAN+rVV10", "starting_structure": "a measured one from the Crystallography Open Database"}, "ground_state": {"method": "r²SCAN+rVV10", "program": "dft", "energy_above_hull_meV_per_atom": 125, "magnetic_order": "antiferromagnetic"}, "notes_on_the_results": {"notes": ["Every transition is moved up by 2.34 eV, which makes the least direct gap 4.24 eV, as in HSE06. That is also its band gap, to within 0.02 eV.", "The transition across r²SCAN+rVV10's least direct gap is forbidden or nearly so: its Kane energy 2|p|²/m is under 0.01 eV. The first transition at that point whose mean Kane energy is 1 eV or more lies 1.76 eV higher.", "The polarisations' onsets lie close together: their spread, from where one reaches 1 per μm to where all do, is 0.02 eV.", "Up to 11 eV, the mean ε₂, smoothed by 0.1 eV, has peaks of 1.7 at 6.1 eV, 0.76 at 7.5 eV, 2.0 at 9.3 eV and 1.5 at 10.6 eV.", "The shift exceeds the gap that it corrects, so the strength of the absorption near the edge is uncertain. Where that absorption is strong, the index is uncertain too, even at long wavelengths. In a magnet one shift for all transitions is crude, and those within an ion's own shell, which colour many such crystals, are missing. Local fields, which are strong in a molecule or a molecular ion, would lower the index most along its bonds, and can halve the birefringence, though they hardly changed a carbonate's.", "The remaining notes are on the crystal's structure and ground state.", "Its volume ends 7% smaller than in the measured structure from which it began. The calculation leaves out thermal and zero-point expansion."]}, "run_times": {"this_property": ["HSE06 single point with band energies (100 atoms, 12 k-points, bands at 8 k-points, spin-polarised): 3.8 min on 32 vCPUs (Intel Xeon).", "r²SCAN+rVV10 single point with independent-particle optics (100 atoms, 60 k-points, 30-point k-mesh for the optics, 398 bands, k·p interpolation between the k-points, spin-polarised): 2.1 min on 16 vCPUs (Intel Xeon).", "r²SCAN+rVV10 single point with independent-particle optics (100 atoms, 60 k-points, 1 k-point for the optics, 123 empty bands, spin-polarised): 2.5 min on 16 vCPUs (AMD EPYC).", "Together these used 3.2 vCPU-hours."]}}